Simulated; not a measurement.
{"formula": "Mg2Ru5SnSi2", "space_group": "P4/mbm", "property": "magnetic ground state among collinear orders", "method": {"name": "r²SCAN", "program": "dft", "known_error": "On metals with no moment on V to Ni or in an f shell in our tests, it told rightly whether a magnet has a net moment or is an antiferromagnet in 4 of 7, gave moments to 7 of 18 that have no magnetic order, and made weak magnets' moments several times too large. Its competing phases and elements may have used any of our builds. Put on one zero, their energies agreed within 0.13 meV per atom in nine of ten, but about one magnetic run in fifty ended in another state."}, "notes": ["The moments are spins alone, and a site's is that within a sphere whose radius is about 0.4 of its atom's shortest bond.", "A label such as Ru1 counts that element's sites, in the structure's order.", "The values with spin–orbit coupling rest on a further run, with no atom moved and the spins started along c. All the others leave it out.", "The magnetic orders were compared without spin–orbit coupling, which is strong on Ru, and can change which is lowest."], "caution": "Some of these results are doubtful; see the notes after them.", "values": {"magnetic_order": "ferromagnetic", "kind_of_order_is_decided_in_this_method": false, "net_moment_μB_per_formula_unit": 1.47, "magnetisation_T": 0.11, "site_moments_μB": {"Ru1": 0.04, "Ru2": 0.31}, "spin_polarisation_at_fermi_level_percent": -45, "with_spin_orbit": {"sizes_of_spin_moments_μB": {"Ru": {"from": 0.04, "to": 0.29}}, "net_spin_moment_μB_per_formula_unit": 1.34}, "without_it_on_the_same_k_points": {"sizes_of_spin_moments_μB": {"Ru": {"from": 0.04, "to": 0.3}}, "net_spin_moment_μB_per_formula_unit": 1.36}, "list_of_orders": [{"order": "parallel spins", "energy_meV_per_magnetic_atom": 0}, {"order": "spins opposed in none of the Ru2–Ru2 pairs at 3.04 Å and all at 3.18 Å", "energy_meV_per_magnetic_atom": 0.7}, {"order": "spins opposed in 1/3 of the Ru2–Ru2 pairs at 3.04 Å and all at 3.18 Å", "energy_meV_per_magnetic_atom": 1.6}, {"order": "spins opposed in 1/3 of the Ru2–Ru2 pairs at 3.04 Å and none at 3.18 Å", "energy_meV_per_magnetic_atom": 4.1}]}, "structure": {"cell": {"a": 9.79, "c": 3.188}, "sites": [["Mg", "4g", 0.1708, 0.6708, 0], ["Ru", "2c", 0, 0.5, 0.5], ["Ru", "8j", 0.0748, 0.2063, 0.5], ["Sn", "2a", 0, 0, 0], ["Si", "4g", 0.3727, 0.8727, 0]], "relaxed_in": "r²SCAN", "starting_structure": "a calculated one from the Alexandria database"}, "ground_state": {"method": "r²SCAN", "program": "dft", "energy_above_hull_meV_per_atom": 75}, "notes_on_the_results": {"notes": ["By their coarse meshes of k-points, the list's energies can be several meV off.", "The polarisation is averaged over about 0.1 eV, and is negative since it favours the minority spin.", "The magnetic order is undecided, since the lowest states are too close to rank with confidence. One of them has opposed spins and no net moment, and the values are for another. DFT often gives a metal weak moments that the real one lacks, so this one's may not be real.", "This is the lowest state found from 36 collinear starts. The list's distances and energies, per magnetic atom, are from rougher runs with fewer k-points, on the structure relaxed from parallel spins. With the two compared states relaxed and with the full k-points, the best other state lies 0.5 meV per magnetic atom higher. The list leaves out the state without moments, which lies at +10.1. The atoms that count as magnetic here are 4/5 of the Ru."]}}